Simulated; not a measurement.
{"formula": "Li2PuZr2S6", "space_group": "C2/m", "property": "altermagnetism and spin splitting", "method": {"name": "r²SCAN", "program": "dft", "known_error": "Its classing of a given order agreed with a second analysis for all 137 antiferromagnets in our tests, so it is as sure as the calculated order and structure."}, "notes": ["These values belong to the calculated collinear order, which may well not be the real one, and another order would have others.", "The values leave out spin–orbit coupling.", "The remaining notes are on the crystal's structure and ground state.", "A partly filled 5f shell has several states in r²SCAN, and a calculation can end in one that is up to 0.1 eV per atom above the lowest, with another gap and another ranking of the magnetic orders. In our tests, r²SCAN's volumes for metals with moments on plutonium ran from 6% too small to 10% too large.", "The moments on plutonium are the spins alone, without the orbital moment, which opposes the spin and is usually as large or larger. The real moments on plutonium, and their order, may be quite different, and in many such metals they vanish. With five 5f electrons plutonium's real moment is about 1 μB at most, and with six it is zero, so a larger spin here doesn't mean a larger real moment.", "DFT can miss strong correlation in the 5f bands of plutonium, so the real states at the Fermi level may be quite different.", "r²SCAN can give a metal moments that are too large, or that the real one lacks, and can choose the wrong order."], "values": {"is_altermagnet": false, "largest_spin_moment_within_a_sphere_μB": 4.78}, "structure": {"cell": {"a": 6.511, "b": 11.504, "c": 6.537, "beta": 109.96}, "sites": [["Li", "4g", 0, 0.1679, 0], ["Pu", "2c", 0, 0, 0.5], ["Zr", "4h", 0, 0.3357, 0.5], ["S", "4i", 0.2679, 0, 0.2541], ["S", "8j", 0.2468, 0.3205, 0.2585]], "relaxed_in": "r²SCAN", "starting_structure": "a calculated one from the Alexandria database"}, "ground_state": {"method": "r²SCAN", "program": "dft", "energy_above_hull_meV_per_atom": 46, "magnetic_order": "antiferromagnetic"}, "notes_on_the_results": {"notes": ["In the calculated order, spins are parallel out to 6.51 Å, and opposed in all of the Pu–Pu pairs at 6.54 Å and in none at 6.61 Å. The real crystal's pattern can be another.", "It isn't an altermagnet, since a translation takes one spin's atoms to the other's, which makes the two spins' bands the same at every k-point. None of the orders that were searched is one."]}}